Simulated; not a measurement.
{"formula": "Rb6O2Se", "space_group": "P31m", "property": "lattice thermal conductivity", "of": {"temperature_K": 600}, "method": {"name": "the phonons' Boltzmann equation with three-phonon, four-phonon and isotope scattering, and wave-like tunnelling between branches, on forces from r²SCAN+rVV10", "program": "The DFT code, phono3py 4.13 and FourPhonon 1.3, with our own scripts for the force constants", "known_error": "In our tests near 300 K, some in PBEsol, crystals that were too anharmonic for this method or had imaginary modes came out at 0.3 to 4 times the measured value."}, "notes": ["The crystal is taken as perfectly ordered, and any mixing of its elements on one kind of site, as in a solid solution, would usually lower the conductivity, and greatly if their masses differ widely.", "An element's sites are numbered in the order in which the structure lists them.", "Wavevectors q are in the reciprocal axes of the conventional cell.", "The remaining notes are on the crystal's structure and ground state.", "The gap in r²SCAN+rVV10 is typically 20 to 30% too narrow, by our tests."], "caution": "Some of these results are doubtful; see the notes after them.", "structure": {"cell": {"a": 7.327, "c": 5.838}, "sites": [["Rb", "3c", 0.2962, 0, 0], ["Rb", "3c", 0.5453, 0, 0.4549], ["O", "2b", "1/3", "2/3", 0.1616], ["Se", "1a", 0, 0, 0.5098]], "relaxed_in": "r²SCAN+rVV10", "starting_structure": "a calculated one, made by putting other elements into a structure from the Materials Project or the Crystallography Open Database and relaxing it with the learned potential PET-OMat"}, "values": {"conductivity_W_per_m_K": null}, "ground_state": {"method": "r²SCAN+rVV10", "program": "dft", "energy_above_hull_meV_per_atom": 33, "magnetic_order": "none"}, "notes_on_the_results": {"notes": ["The conductivity isn't settled, since in displacements as large as thermal motion's at 600 K the cubic forces are 38.0% of the harmonic ones, and we trust force constants of the lattice at rest only up to 30%. The fitted force constants give no imaginary phonon.", "Its phonons' widths are on average 16.9% of their frequencies, counting none as over 100%, where we trust this perturbation theory only up to 8%. The solution itself came to 0.44 W/(m K), as a mean over directions. That and the figures below may be far off, and count as no values. In our tests, crystals that were too anharmonic mostly came out at 0.4 to 0.9 times their measured conductivities, but CuI at 4 times. The force constants were fitted to the forces in 158 randomly displaced supercells, with Born charges found by perturbation theory with r²SCAN.", "By direction, the solution came to 0.52 W/(m K) in the plane of a and b, and 0.28 along c.", "The heat capacity is 1.36 MJ/(m³ K). In displacements as large as classical thermal motion's, the cubic forces are 38% of the harmonic ones. The strongest bonds set that figure, which says little of a loosely held atom. Over all the modes, most of which carry little heat, the phonons' widths are on average 16.9% of their frequencies. Four-phonon collisions make 24% of the scattering of those that carry the heat.", "Half of the heat is carried by phonons below 25 cm⁻¹, and nine tenths below 80, in a spectrum that reaches 315 and whose widest gap runs from 137 to 164. Half is carried by free paths of over 6.5 nm, in modes that hold 0.89% of the heat capacity. Half is carried by phonons that are faster than 1.4 km/s, and half by those that live longer than 3.5 ps. These medians follow whichever modes still carry the heat, so more scattering can raise them.", "By frequency, in steps of 20 cm⁻¹ from zero, the shares of the heat are 42, 33, 8, 6, 4 and 1%, with 5% above 120. By branch, counted from the lowest at each wavevector, the first 6 carry 21, 32, 25, 2, 2 and 2%, and the other 21 together 16%.", "These are the 8 modes with the largest shares of the heat on this mesh of 1,053 wavevectors, each with its number of equivalent wavevectors, its frequency, speed and lifetime, and their joint share: branch 3 at q = (1/9, 0, 0), ×6, 17 cm⁻¹, 2.8 km/s, 9.2 ps, 5.0%; branch 2 at q = (1/9, 0, 0), ×6, 10 cm⁻¹, 1.7 km/s, 24 ps, 4.9%; branch 2 at q = (1/9, 0, 1/13), ×12, 11 cm⁻¹, 1.6 km/s, 16 ps, 4.7%; branch 3 at q = (1/9, 0, 1/13), ×12, 19 cm⁻¹, 2.6 km/s, 6.1 ps, 4.7%; branch 1 at q = (1/9, 0, 0), ×6, 8 cm⁻¹, 1.4 km/s, 28 ps, 3.6%; branch 1 at q = (1/9, 0, 1/13), ×12, 9 cm⁻¹, 1.2 km/s, 13 ps, 2.3%; branch 2 at q = (1/9, 0, 2/13), ×12, 15 cm⁻¹, 1.4 km/s, 8.8 ps, 1.6%; branch 3 at q = (1/9, 0, 2/13), ×12, 25 cm⁻¹, 2.2 km/s, 3.5 ps, 1.5%. The modes nearest Γ also stand for the longer waves that the mesh misses, so their shares, and those of the lowest frequencies, depend on the mesh. The four-phonon rates are sampled at random, so the lifetime and share of a mode that is scattered mostly that way can be far off.", "It would be 18% higher without four-phonon scattering, the same with one isotope of each element, and the same by relaxation times, which treat every collision as resisting the flow. Tunnelling between modes gives 46% of it, or 0.20 W/(m K), which is left out of the shares of the heat above. Our own correction for the longest sound waves, which phono3py's mesh samples poorly, gives 7% of the conductivity. In grains of 100 nm, whose walls scatter every phonon, it is 0.42 W/(m K), or 95% as much. That includes 0.20 W/(m K) of tunnelling, which was calculated again with the walls' scattering added to the modes' widths. Of the heat in those grains, tunnelling aside, half is carried below 26 cm⁻¹ and nine tenths below 84, and the lowest three branches carry 75%. With tunnelling, the conductivity within such a grain is 0.49 W/(m K) along a, 0.49 along b and 0.26 along c. Tunnelling isn't calculated again for the mean values without four-phonon scattering and with one isotope of each element, but is held at 0.20 W/(m K).", "By the fitted force constants, the lowest optical mode at Γ is 55 cm⁻¹, moving the atoms mostly perpendicular to c, with 88% of its kinetic energy on Rb (56% on Rb1 and 32% on Rb2) and 12% on O; and the lowest mode of the waves that double the cell, at L, is 20 cm⁻¹, with 77% of its kinetic energy on Rb (50% on Rb2 and 27% on Rb1) and 16% on Se. Under 40 cm⁻¹ the fit can be off by tens of cm⁻¹, and can hide a weak instability. A mode can be low because its atoms are heavy, so these shares needn't show which atom is held most loosely.", "At 600 K its phonons are strongly damped. Heat then also shifts their frequencies, which is left out, and can change the value by a third or more.", "A separate calculation of its harmonic spectrum, by frozen waves, found no imaginary mode at its own wavevectors.", "The remaining notes are on the crystal's structure and ground state.", "The crystal's relaxation moved far from the starting structure."]}, "run_times": {"this_property": ["Drawing of randomly displaced supercells: 1 s on 4 vCPUs (AMD EPYC).", "r²SCAN+rVV10 single point, 156 runs: from 4 s (27 atoms, 9 k-points) to 30 s (45 atoms, 12 k-points) on 16 vCPUs, summing to 21 min.", "r²SCAN+rVV10 single point, 6 runs (27 atoms, 2×2×2 k-mesh): 9 to 10 s each on 4 vCPUs (AMD EPYC), summing to 58 s.", "r²SCAN DFPT permittivity and Born charges with their ground state (9 atoms, 80 k-points, further k-points of its own for the field's response): 9 s on 16 vCPUs (AMD EPYC).", "phono3py and FourPhonon, phonon Boltzmann transport with three-phonon scattering and randomly sampled four-phonon processes, after a fit of force constants to given forces (9 atoms, 1,053 three-phonon q-points): 4.0 min on 16 vCPUs (Intel Xeon).", "Together these used 6.9 vCPU-hours."]}}